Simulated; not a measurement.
{"material": "YB₁₂ on AlGaN₂(0001)", "family": "contacts to nitride semiconductors", "design": {"semiconductor": "AlGaN2", "face": "(0001)", "contact": "YB12"}, "name": "YB₁₂ on AlGaN₂(0001)", "semiconductor": "AlGaN2", "semiconductor_face": "(0001)", "contact": "YB12", "contact_structure": "relaxed from COD 2310102", "contact_space_group": "Fm-3m", "spin": "none, so any magnetic order is left out", "terminating_element": null, "segregated_element": null, "method": "Periodic cells of alternating semiconductor and contact, each with two interfaces and its own orientation of the contact, which takes the strain. The learned potential PET-MAD chose each cell's endings and arrangement. Our DFT code then relaxed all but the semiconductor's middle in r²SCAN (PAW, 480 eV). A barrier joins r²SCAN's Fermi level to the bulk's HSE06 band edges through the electrostatic potential in that middle, with spin–orbit coupling in the valence edge. It is the named face's, and the interface energy is the mean of that face's and the opposite one's. The interface energy is against the bulk semiconductor and the strained contact, whose strain energy is the learned potential's, at the chemical potentials given, which are in the middle of any range that is left free, and against the pure element for any added atoms. That with no reservoir has each cell at the potentials that favour it least, of those that the two crystals allow with the difference between the two mixed elements held as given. A relaxation has settled once its forces are under 0.12 eV/Å and the next step promises under 0.03 eV, or once they are under 0.35 eV/Å and two steps have gained under 0.03 eV.", "check_against_measurements": {"summary": "This method failed its comparison with measurements on such contacts. Against published electron barriers of 13 contacts on GaN and AlN, it was 1.16 eV off (root mean square), though studies of n-type and p-type layers differ by more than that among themselves. Within one study, the difference between two contacts was 1.00 eV off, which is worse than the 0.42 eV of predicting none. AlGaN₂, BN, most compounds and interface energies are unchecked. That comparison came before the search was made to favour stoichiometric faces, and a rerun of most of its cases was still worse than predicting none. The calculated gaps of GaN and AlN are 3.15 and 5.61 eV, against a measured 3.43 (Liu et al., MRS Proceedings) and 6.02 (Physical Review B 82, 075208, 2010). So these values are this method's, and aren't known to be a real contact's.", "properties": {}}, "notes": ["with one cell, the barrier is that of the arrangement found, and another search could give a different one", "across this face the ordered alloy is a stack of pure planes, and each face is tried with only three of its four endings, so which parent compound's layer the contact meets, and a surplus of up to a plane, needn't be a preference", "on this polar face the barrier is rough, as the potential's slope in the semiconductor's middle is followed in a straight line to the face", "every interface is clean and at 0 K; the search lets the outer 3 to 4 Å of each crystal mix, which for a reactive metal can take up most or all of the contact, as that may be only 11 Å thick", "the search is short and can miss the lowest arrangement, and the barriers have no image lowering or band bending", "the k-mesh is shifted to leave out the zone's centre, so states at a band's very edge aren't sampled; a negative barrier means that the Fermi level lies in the band, and its size is rough", "VASP supplied the band edges' small steps from the k-mesh to the true extrema, and the spin–orbit shift", "the two mixed elements' chemical potentials differ as the energies of formation of AlN and GaN do, or as nearly as the contact allows", "in choosing the cells, any more or less N than a stoichiometric face has was priced at whichever end of the semiconductor's range of chemical potentials favours it least", "AlGaN₂ is an ordered crystal, which stands for the alloy with equal parts", "the search could add or remove outer atoms, so the element that meets the contact needn't be the one that usually ends this face"], "caution": "Some of these results are doubtful; see the notes after them.", "electron_barrier_eV": 0.59, "hole_barrier_eV": 3.59, "hse06_band_gap_eV": 4.18, "interface_energy_J_per_m2": 0.07, "interface_energy_with_no_reservoir_J_per_m2": 0.72, "values_are": "means over the cells", "cells_without_a_result": 0, "barrier_standard_error_eV": 0.27, "barrier_standard_error_is": "from the 0.27 eV by which such a contact's cells usually scatter", "chemical_potentials_against_the_elements_eV": {"Al": -2.6, "Ga": -0.65, "N": -0.65, "Y": -1.74, "B": -0.14}, "cells": [{"contact_face": "(111)", "contact_strains_percent": [2.9, 2.9], "area_angstrom2": 25.7, "formula": "Al12B37Ga12N27Y3", "electron_barrier_eV": 0.59, "hole_barrier_eV": 3.59, "interface_energy_J_per_m2": 0.07, "rough_electron_barrier_at_the_opposite_face_eV": 0.65, "k_mesh": [6, 6, 1], "largest_force_eV_per_angstrom": 0.073, "relaxation_settled": true, "thickest_mixed_layer_angstrom": 0.0, "contact_atoms": 40, "contact_atoms_over_3.6_angstrom_from_the_semiconductors": 20, "structure_from_the_learned_potential": {"lattice_angstrom": [[0.0, 5.448, 0.0], [-4.718, -2.724, 0.0], [-1.576, -0.916, 34.463]], "species": ["B", "B", "B", "B", "B", "B", "B", "B", "B", "B", "B", "B", "N", "N", "N", "Ga", "Ga", "Ga", "N", "N", "N", "Al", "Al", "Al", "N", "N", "N", "Ga", "Ga", "Ga", "N", "N", "N", "Al", "Al", "Al", "N", "N", "N", "Ga", "Ga", "Ga", "N", "N", "N", "Al", "Al", "Al", "N", "N", "N", "Ga", "Ga", "Ga", "N", "N", "N", "Al", "Al", "Al", "N", "N", "N", "B", "Y", "B", "B", "B", "B", "B", "B", "B", "B", "B", "B", "B", "B", "Y", "B", "B", "B", "B", "B", "B", "B", "B", "B", "B", "B", "B", "Y"], "cartesian_positions_angstrom": [[-4.115, -0.043, -14.747], [-1.048, 1.908, -14.749], [-4.27, -1.862, -14.745], [-3.049, 0.109, -13.358], [-4.666, 2.584, -13.355], [-1.717, 2.75, -13.358], [-1.518, 0.976, -13.205], [-4.683, 0.825, -13.201], [-3.231, -1.803, -13.202], [-3.786, -0.39, -11.948], [-0.917, 2.363, -11.949], [-0.017, 0.747, -11.946], [-3.226, -0.06, -10.56], [-1.481, 2.682, -10.56], [-0.012, 0.097, -10.559], [-3.146, 1.815, -9.998], [-1.574, -0.91, -9.973], [0.0, 1.815, -9.638], [-3.145, 1.814, -7.989], [-1.572, -0.909, -7.975], [0.0, 1.815, -7.772], [-1.601, 2.738, -7.313], [0.002, 5.414, -7.313], [-3.118, 0.016, -7.312], [-3.134, 0.008, -5.434], [-0.0, -0.015, -5.434], [-1.587, 2.731, -5.435], [-4.719, -0.908, -4.771], [-1.574, 4.54, -4.746], [-3.146, 1.817, -4.744], [-4.718, -0.908, -2.798], [-1.573, 4.54, -2.798], [-3.145, 1.816, -2.798], [-3.145, 0.0, -2.226], [0.0, 0.0, -2.226], [-1.573, 2.724, -2.226], [-3.145, 0.0, -0.334], [0.0, 0.0, -0.334], [-1.573, 2.724, -0.334], [-4.718, -0.908, 0.334], [-1.573, 4.54, 0.334], [-3.145, 1.816, 0.334], [-4.718, -0.908, 2.3], [-1.573, 4.54, 2.3], [-3.145, 1.816, 2.3], [-3.145, 0.0, 2.872], [0.0, 0.0, 2.872], [-1.573, 2.724, 2.872], [-3.14, -0.002, 4.779], [-0.002, 0.009, 4.779], [-1.58, 2.72, 4.779], [-4.719, -0.895, 5.415], [-1.564, 4.535, 5.415], [-3.157, 1.812, 5.414], [-1.539, 4.525, 7.407], [-3.175, 1.795, 7.406], [-0.004, 1.854, 7.408], [-3.111, -0.04, 7.945], [-4.701, -2.673, 7.945], [-1.626, 2.715, 7.947], [-0.217, 0.355, 9.844], [-1.774, 2.359, 9.845], [-2.728, 0.009, 9.847], [-1.573, 0.908, 9.881], [-4.717, 0.908, 10.624], [-4.161, -2.022, 11.1], [-2.821, -0.838, 11.1], [-2.462, 2.856, 11.101], [-1.593, 4.527, 12.533], [-3.144, 1.833, 12.536], [-4.704, -0.922, 12.535], [-0.037, 5.417, 12.61], [-3.156, 0.041, 12.612], [-1.533, 2.704, 12.613], [-3.67, 2.71, 14.035], [-2.092, 3.633, 14.036], [-3.679, -0.909, 14.037], [-1.574, 0.902, 14.719], [-4.163, 1.797, 15.413], [-1.055, 3.666, 15.416], [-4.224, -0.028, 15.419], [-1.571, 2.71, 16.866], [-3.107, 1.82, 16.866], [0.0, 5.431, 16.876], [-0.002, 1.759, 16.876], [-1.615, 4.545, 16.879], [-3.153, -0.018, 16.883], [-0.48, 2.683, 18.325], [-3.668, 0.959, 18.326], [-0.577, 4.508, 18.329], [-3.148, 3.621, 19.07]]}, "structure_relaxed_in_r2scan": {"lattice_angstrom": [[0.0, 5.448, 0.0], [-4.718, -2.724, 0.0], [-1.568, -0.915, 34.464]], "species": ["B", "B", "B", "B", "B", "B", "B", "B", "B", "B", "B", "B", "N", "N", "N", "Ga", "Ga", "Ga", "N", "N", "N", "Al", "Al", "Al", "N", "N", "N", "Ga", "Ga", "Ga", "N", "N", "N", "Al", "Al", "Al", "N", "N", "N", "Ga", "Ga", "Ga", "N", "N", "N", "Al", "Al", "Al", "N", "N", "N", "Ga", "Ga", "Ga", "N", "N", "N", "Al", "Al", "Al", "N", "N", "N", "B", "Y", "B", "B", "B", "B", "B", "B", "B", "B", "B", "B", "B", "B", "Y", "B", "B", "B", "B", "B", "B", "B", "B", "B", "B", "B", "B", "Y"], "cartesian_positions_angstrom": [[-4.101, -0.043, -14.739], [-1.057, 1.929, -14.734], [-4.284, -1.87, -14.736], [-3.057, 0.114, -13.346], [-4.677, 2.588, -13.349], [-1.724, 2.748, -13.339], [-1.513, 0.989, -13.17], [-4.686, 0.813, -13.172], [-3.254, -1.804, -13.162], [-3.782, -0.402, -11.942], [-0.914, 2.373, -11.94], [-0.026, 0.748, -11.941], [-3.225, -0.065, -10.528], [-1.478, 2.686, -10.524], [-0.016, 0.099, -10.527], [-3.146, 1.814, -10.019], [-1.573, -0.909, -9.975], [0.001, 1.814, -9.63], [-3.145, 1.815, -7.97], [-1.572, -0.909, -7.949], [0.0, 1.815, -7.752], [-1.604, 2.738, -7.319], [0.003, 5.413, -7.319], [-3.117, 0.018, -7.318], [-3.133, 0.008, -5.422], [0.001, -0.015, -5.422], [-1.586, 2.73, -5.422], [-4.718, -0.908, -4.781], [-1.573, 4.539, -4.753], [-3.145, 1.816, -4.751], [-4.718, -0.908, -2.798], [-1.573, 4.54, -2.798], [-3.145, 1.816, -2.798], [-3.145, 0.0, -2.226], [0.0, 0.0, -2.226], [-1.573, 2.724, -2.226], [-3.145, 0.0, -0.334], [0.0, 0.0, -0.334], [-1.573, 2.724, -0.334], [-4.718, -0.908, 0.334], [-1.573, 4.54, 0.334], [-3.145, 1.816, 0.334], [-4.718, -0.908, 2.3], [-1.573, 4.54, 2.3], [-3.145, 1.816, 2.3], [-3.145, 0.0, 2.872], [0.0, 0.0, 2.872], [-1.573, 2.724, 2.872], [-3.14, -0.003, 4.765], [-0.001, 0.006, 4.765], [-1.578, 2.72, 4.765], [-4.717, -0.898, 5.429], [-1.564, 4.534, 5.43], [-3.155, 1.811, 5.429], [-1.548, 4.526, 7.391], [-3.17, 1.799, 7.39], [-0.001, 1.843, 7.39], [-3.118, -0.035, 7.978], [-4.703, -2.684, 7.977], [-1.616, 2.715, 7.976], [-0.217, 0.358, 9.842], [-1.776, 2.356, 9.839], [-2.728, 0.006, 9.845], [-1.573, 0.907, 9.904], [-4.721, 0.908, 10.709], [-4.162, -2.01, 11.105], [-2.8, -0.843, 11.106], [-2.475, 2.841, 11.103], [-1.589, 4.546, 12.554], [-3.126, 1.83, 12.546], [-4.707, -0.928, 12.543], [-0.04, 5.413, 12.612], [-3.148, 0.053, 12.612], [-1.52, 2.706, 12.607], [-3.684, 2.716, 14.036], [-2.084, 3.614, 14.037], [-3.662, -0.895, 14.035], [-1.572, 0.906, 14.736], [-4.175, 1.813, 15.406], [-1.06, 3.64, 15.409], [-4.198, -0.019, 15.404], [-1.584, 2.713, 16.868], [-3.119, 1.829, 16.871], [-0.01, 5.452, 16.861], [-0.008, 1.776, 16.859], [-1.607, 4.549, 16.873], [-3.144, -0.009, 16.874], [-0.483, 2.689, 18.324], [-3.659, 0.956, 18.331], [-0.566, 4.523, 18.327], [-3.146, 3.621, 18.969]]}}], "notes_on_the_results": {"notes": ["in cell 1 the two interfaces together hold much more N than the semiconductor's formula gives, as the search could add and remove atoms; a real contact with less N to draw on could have another barrier", "the search could add or remove atoms at the chemical potentials given, as if from a reservoir, and the interface energy includes what that gained; had the two crystals been their only source, with pure elements left over or the alloy's proportions shifted, the same cells would give 0.72 J/m², or less if those elements reacted in turn"]}, "run_times": ["structure search with the learned potential PET-MAD (91 atoms): 620 s on 16 vCPUs (AMD EPYC).", "r²SCAN relaxation in our DFT code (91 atoms): 91 s on 16 vCPUs (AMD EPYC).", "r²SCAN single point in our DFT code (91 atoms): 162 s on 16 vCPUs (AMD EPYC)."]}